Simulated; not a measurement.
{"formula": "K2CdPb", "space_group": "Cmcm", "property": "electric field gradients and quadrupole couplings", "method": {"name": "r²SCAN", "program": "dft", "known_error": "In our tests on 74 crystals, 83 quadrupole couplings of various elements lay typically 10% from the measured ones, and within 25% four times in five, though small ones can be far off."}, "notes": ["The gradients are for atoms at rest. Vzz is the tensor's principal value of largest size. A coupling is the size of eQVzz/h, for the isotope's tabulated quadrupole moment Q (Stone, IAEA, INDC(NDS)-0833, 2021).", "Spin–orbit coupling is left out, which can move the gradients at and beside Pb. In our tests it moved some heavy elements' by next to nothing, and Bi's in Bi₂Se₃ by over half.", "We haven't compared a gradient at Pb with measurement, so the known error doesn't cover it.", "The remaining notes are on the crystal's structure and ground state.", "A measured crystal that otherwise matches it is reported with a distortion to a lower symmetry, which the calculated one lacks.", "The ground state's two gaps alone don't show whether spin–orbit coupling has inverted the bands.", "Without spin–orbit coupling, the gap in r²SCAN of a compound of Pb, Bi or Po can be far wider than the real one, as it is in PbTe and Bi₂Te₃."], "caution": "Some of these results are doubtful; see the notes after them.", "values": {"sites": {"K": {"Vzz_1e21_V_per_m2": -1.0, "asymmetry": 0.63, "Vzz_axis": "towards a neighbouring Pb", "isotope": "39K", "quadrupole_coupling_size_MHz": 1.46, "highest_NQR_line_MHz": 0.776}, "Cd": {"Vzz_1e21_V_per_m2": -22.1, "asymmetry": 0.2}, "Pb": {"Vzz_1e21_V_per_m2": -14.8, "asymmetry": 1.0}}}, "structure": {"cell": {"a": 11.027, "b": 8.646, "c": 6.504}, "sites": [["K", "8g", 0.1736, 0.354, 0.25], ["Cd", "4a", 0, 0, 0], ["Pb", "4c", 0, 0.7285, 0.25]], "relaxed_in": "r²SCAN", "starting_structure": "a calculated one from the Alexandria database"}, "ground_state": {"method": "r²SCAN", "program": "dft", "energy_above_hull_meV_per_atom": 0, "magnetic_order": "none"}, "notes_on_the_results": {"notes": ["Where the asymmetry is near 1, Vzz's sign and axis say little."]}, "run_times": {"this_property": ["r²SCAN single point with electric field gradients (8 atoms, 144 k-points): 25 s on 4 vCPUs (Intel Xeon)."]}}